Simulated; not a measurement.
{"formula": "Ba3Au2Sb2", "space_group": "C2/m", "property": "orbital make-up of the electronic states", "method": {"name": "r²SCAN+rVV10, with Löwdin's projections of the states", "program": "our DFT code", "known_error": "In our tests on 61 crystals, our DFT code and VASP agreed within 0.05 eV on a centre and 1 point on a share nine times in ten, but another choice of orbitals often changes a share by 10 to 60% of itself, and typically moves a centre by 0.1 eV, or by 0.3 for an early metal's d and 0.7 for a metal's p."}, "notes": ["Our DFT code projects the states on free atoms' orbitals, made orthogonal by Löwdin's method, and our own script averages over energy, so counts and shares are approximate.", "A shell's centre is the mean energy of the middle 80% of its filled states, over all its element's atoms, and its marks are the means around their 10% and 90% points. Its count includes its share of the bonds, so a formally empty shell has one too.", "Energies are from the Fermi level, and states are counted down to −12 eV, or −17 for Ba 5p, Sb 5s and Sb 5p. A shell may have gaps between its marks, so its centre is a mean and needn't be a level. Weight in a distant band can pull a mark far out, and the centre too.", "Densities of states are of both spins, and are converged to about 5%, except beside narrow peaks and in dips. Those at the Fermi level are averaged over about 0.1 eV, so beside a steep edge they take in its tail.", "The rest of the states lies in shells that aren't named, such as most elements' outer s, or in no orbital, as between the atoms. Most metals' empty p shells aren't projected on, so their neighbours' counts and shares take in part of that weight.", "The empty d shell of Ba is projected on for the shares, and not for the counts.", "The d shell of Ba is wide enough to take in part of the neighbours' states, so its weight at the Fermi level can be too high.", "These states are calculated without spin–orbit coupling, which would split Au 5d, Ba 5p and Sb 5p."], "values": {"filled_shells": {"Ba 5p": {"electrons_per_atom": 6.0, "centre_eV": -13.99, "lower_mark_eV": -14.2, "upper_mark_eV": -13.6}, "Au 5d": {"electrons_per_atom": 9.8, "centre_eV": -4.39, "lower_mark_eV": -5.3, "upper_mark_eV": -3.3}, "Sb 5s": {"electrons_per_atom": 1.8, "centre_eV": -9.15, "lower_mark_eV": -10.1, "upper_mark_eV": -6.6}, "Sb 5p": {"electrons_per_atom": 4.4, "centre_eV": -2.22, "lower_mark_eV": -4.8, "upper_mark_eV": -0.8}}, "states_at_the_fermi_level_per_eV_per_atom": 0.52, "mean_states_per_eV_per_atom_in_ranges_from_the_fermi_level": {"−1.5 to 0 eV": 0.45, "−0.3 to 0 eV": 0.37, "0 to 0.3 eV": 0.6, "0 to 1.5 eV": 0.59}, "shares_at_the_fermi_level_percent": {"Sb 5p": 39, "Ba 5d": 38, "Au 5d": 3, "Sb 5s": 2, "the rest": 17}, "states_at_the_fermi_level_per_eV_per_atom_of_its_element": {"Ba 5d": 0.46, "Au 5d": 0.056, "Sb 5s": 0.044, "Sb 5p": 0.7}}, "structure": {"cell": {"a": 12.142, "b": 4.943, "c": 8.414, "beta": 110.01}, "sites": [["Ba", "2a", 0, 0, 0], ["Ba", "4i", 0.1729, 0, 0.6522], ["Au", "4i", 0.3057, 0, 0.0617], ["Sb", "4i", 0.4652, 0, 0.664]], "relaxed_in": "r²SCAN+rVV10", "starting_structure": "a calculated one from the Alexandria database"}, "ground_state": {"method": "r²SCAN+rVV10", "program": "our DFT code", "energy_above_hull_meV_per_atom": 106, "magnetic_order": "none"}, "notes_on_the_results": {"notes": ["Within 1.5 eV of the Fermi level the density of states, per eV and atom and averaged over about 0.1 eV, is highest (1.01) at +0.95 eV. It stays above half of that from +0.78 to +1.48 eV. Within 1.5 eV of the Fermi level it is lowest (0.18) at −0.65 eV."]}, "run_times": {"this_property": ["Our DFT code, r²SCAN+rVV10 single point with density of states, 2 runs (7 atoms, 320 k-points, 2,025-point k-mesh for the density of states): 1.8 min each on 16 vCPUs (Intel Xeon).", "Of these, the runs added for the analysis of the shells (methods run: r²SCAN+rVV10) used 29 vCPU-minutes.", "Of these, the runs added for the analysis of the Fermi level (methods run: r²SCAN+rVV10) used 29 vCPU-minutes.", "A calculation may also rest on runs that weren't added for it."]}}